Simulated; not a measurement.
{"material": "amorphous Zr₁O₁.₂₂N₀.₅₂ on 4H-SiC", "family": "amorphous insulators on GaN and silicon carbide", "design": {"channel": "4H-SiC", "host": "Zr", "guest": "Zr", "share": 0.3, "nitrogen": 0.3}, "what": "one cell of amorphous Zr₁O₁.₂₂N₀.₅₂", "formula": "Zr38N20O46", "method": "Quenched from the melt with the learned potential PET-MAD, which also gave the vibrations, and relaxed with its cell in r²SCAN (our DFT code). The gap with vibrations is from one snapshot, so its difference from the gap at rest is noisy. A gap is at Γ. It passes over one filled level for every 20 anions, and up to as many empty ones that are spread over fewer than ten atoms. The optical permittivity is from r²SCAN in VASP.", "check_against_measurements": {"summary": "Barriers for holes were compared with 18 photoemission values from three groups, mostly of simple oxides on GaN. A change of insulator within one group's values was 0.63 eV off, against 1.03 eV for predicting no change, but among the metal oxides alone it was hardly better than predicting no change. Barriers for electrons failed the same check (1.6 eV off, no better than no change), and oxynitrides, the interface's own dipole and the other properties are unchecked.", "properties": {"barrier for holes": {"bar": "missed, with an error in a change of 0.63 eV, where 0.5 was allowed and predicting no change gives 1.03", "least_change_taken_as_resolved": "0.65 eV"}}, "failed": {"barrier for electrons": "an error in a change of 1.63 eV, against a bar of 0.50 and 1.60 for predicting no change"}}, "known_limit": "Against 12 measured cases on GaN and SiC, ten of this method's conduction edges were within about 0.8 eV, as often high as low. MgO's was about 3 eV too low, and that of an oxide of Al and Ti 1.5 eV too high. So a change in the barrier for electrons between insulators was no better than predicting none.", "caveats": ["By our own rule, a cell is partly crystallised if its cations' strongest Bragg peak is over half a perfect crystal's. Glassy ones have 0.15 to 0.4 of it, and some lie between.", "The hybrid's gaps of these glasses can miss those of real films by about 2 eV either way. Silica's is 9.9 eV against a measured 8.9 (Afanas'ev and Stesmans, 2000), and MgO's barriers on GaN are 2.3 eV for holes and 0.1 for electrons, against a measured 1.2 and 2.8 (Supardan and colleagues, 2019)."], "quench_ps": 13.8, "partly_crystallised": false, "density_g_cm3": 5.3, "optical_permittivity_zz": 5.618, "gap_ev": {"r2scan": 2.984, "hse06": 3.807, "dielectric_dependent_pbe0": 3.977, "dielectric_dependent_pbe0_with_vibrations": 3.986}, "cations": {"Zr": {"anions_around": 6.158, "median_bond_angstrom": 2.153}}, "largest_force_left_ev_angstrom": 0.05, "structure_from_learned_potential": {"lattice_angstrom": [[11.21, 0.0, 0.0], [0.0, 11.21, 0.0], [0.0, 0.0, 11.21]], "sites_fractional": [["N", 0.5253, 0.1879, 0.1957], ["Zr", 0.2637, 0.8314, 0.4964], ["Zr", 0.6477, 0.0815, 0.2785], ["O", 0.1001, 0.049, 0.1534], ["Zr", 0.6035, 0.5498, 0.1794], ["O", 0.1055, 0.7261, 0.7459], ["O", 0.3662, 0.5267, 0.5817], ["Zr", 0.5363, 0.1558, 0.0201], ["O", 0.8997, 0.0475, 0.8111], ["O", 0.857, 0.9422, 0.295], ["Zr", 0.4326, 0.4175, 0.8585], ["O", 0.8768, 0.8098, 0.7208], ["N", 0.6892, 0.206, 0.9356], ["O", 0.0436, 0.5018, 0.6909], ["Zr", 0.127, 0.1265, 0.5513], ["Zr", 0.0643, 0.6625, 0.3269], ["O", 0.6046, 0.5305, 0.5201], ["O", 0.9859, 0.2532, 0.5601], ["Zr", 0.2682, 0.8033, 0.8614], ["O", 0.765, 0.5716, 0.858], ["O", 0.8585, 0.8773, 0.0253], ["Zr", 0.6621, 0.2035, 0.7457], ["N", 0.8749, 0.3324, 0.8078], ["O", 0.3151, 0.5279, 0.9299], ["N", 0.3, 0.1581, 0.5895], ["O", 0.6857, 0.0077, 0.7691], ["O", 0.9717, 0.6458, 0.9416], ["O", 0.2702, 0.1699, 0.2452], ["O", 0.7906, 0.4408, 0.0952], ["O", 0.5696, 0.4928, 0.9943], ["Zr", 0.5035, 0.9315, 0.7957], ["Zr", 0.7755, 0.8054, 0.1884], ["Zr", 0.5044, 0.6731, 0.6217], ["O", 0.8304, 0.5668, 0.6306], ["O", 0.6011, 0.3657, 0.7878], ["N", 0.0152, 0.0904, 0.3922], ["O", 0.8773, 0.9821, 0.5695], ["Zr", 0.996, 0.9104, 0.4259], ["N", 0.4515, 0.7854, 0.9089], ["Zr", 0.9291, 0.6415, 0.7682], ["O", 0.3505, 0.9395, 0.1201], ["O", 0.7546, 0.0712, 0.1336], ["N", 0.5042, 0.8944, 0.6101], ["N", 0.1773, 0.6499, 0.4859], ["O", 0.3145, 0.3501, 0.7418], ["Zr", 0.4646, 0.0691, 0.5353], ["Zr", 0.2853, 0.1539, 0.7905], ["O", 0.0962, 0.896, 0.8982], ["Zr", 0.8941, 0.3923, 0.6329], ["Zr", 0.7208, 0.895, 0.6279], ["Zr", 0.3124, 0.5636, 0.1038], ["O", 0.66, 0.7258, 0.0572], ["Zr", 0.6449, 0.3699, 0.4606], ["Zr", 0.0304, 0.7797, 0.0269], ["N", 0.6485, 0.0183, 0.4637], ["Zr", 0.931, 0.0946, 0.207], ["O", 0.4502, 0.6779, 0.1444], ["O", 0.2688, 0.3765, 0.1331], ["Zr", 0.7426, 0.4011, 0.9252], ["Zr", 0.5496, 0.8495, 0.4025], ["N", 0.6057, 0.9006, 0.2344], ["N", 0.1229, 0.9316, 0.5718], ["N", 0.7441, 0.2631, 0.5879], ["N", 0.1525, 0.8479, 0.3405], ["Zr", 0.6082, 0.6601, 0.8917], ["Zr", 0.8493, 0.1432, 0.4874], ["O", 0.5816, 0.9829, 0.977], ["O", 0.9634, 0.748, 0.1929], ["Zr", 0.1987, 0.593, 0.6523], ["O", 0.213, 0.5967, 0.2503], ["O", 0.4101, 0.2434, 0.9312], ["Zr", 0.9949, 0.1961, 0.8591], ["Zr", 0.7827, 0.0295, 0.9531], ["Zr", 0.7832, 0.6193, 0.4527], ["Zr", 0.397, 0.3047, 0.2772], ["Zr", 0.3279, 0.553, 0.3924], ["Zr", 0.2496, 0.9864, 0.2523], ["N", 0.1071, 0.1152, 0.7337], ["N", 0.4973, 0.2556, 0.4551], ["N", 0.3773, 0.96, 0.4023], ["O", 0.4264, 0.7136, 0.4473], ["Zr", 0.8576, 0.3901, 0.2532], ["O", 0.7985, 0.2036, 0.3221], ["N", 0.2776, 0.3771, 0.413], ["Zr", 0.4942, 0.8423, 0.0841], ["N", 0.3249, 0.9765, 0.8214], ["N", 0.4414, 0.4861, 0.2536], ["O", 0.9972, 0.2777, 0.1968], ["O", 0.965, 0.5217, 0.2914], ["Zr", 0.0252, 0.9291, 0.7349], ["O", 0.826, 0.4335, 0.4441], ["O", 0.5003, 0.5725, 0.7706], ["O", 0.1608, 0.2242, 0.9398], ["O", 0.9299, 0.1377, 0.0166], ["Zr", 0.3627, 0.3328, 0.5606], ["O", 0.6679, 0.4064, 0.2837], ["O", 0.497, 0.1315, 0.719], ["Zr", 0.1571, 0.2384, 0.119], ["O", 0.6336, 0.7686, 0.7494], ["O", 0.2083, 0.7249, 0.028], ["O", 0.3232, 0.7358, 0.683], ["O", 0.9256, 0.7322, 0.4428], ["O", 0.6685, 0.7537, 0.519], ["N", 0.7071, 0.6634, 0.2883]]}, "structure_after_r2scan": {"lattice_angstrom": [[11.024, -0.017, -0.103], [-0.017, 11.181, -0.009], [-0.103, -0.009, 11.395]], "sites_fractional": [["N", 0.525, 0.195, 0.1941], ["Zr", 0.2686, 0.8315, 0.4984], ["Zr", 0.6441, 0.084, 0.28], ["O", 0.0927, 0.0374, 0.1579], ["Zr", 0.5935, 0.5631, 0.1812], ["O", 0.1094, 0.7289, 0.7429], ["O", 0.3664, 0.5247, 0.5766], ["Zr", 0.5392, 0.1551, 0.0223], ["O", 0.905, 0.0451, 0.8176], ["O", 0.8538, 0.9456, 0.295], ["Zr", 0.4327, 0.4173, 0.8588], ["O", 0.8784, 0.8103, 0.7214], ["N", 0.6913, 0.2058, 0.9348], ["O", 0.0466, 0.5025, 0.6951], ["Zr", 0.1287, 0.1276, 0.5521], ["Zr", 0.061, 0.6692, 0.3288], ["O", 0.6044, 0.5221, 0.5193], ["O", 0.9873, 0.2535, 0.5664], ["Zr", 0.2663, 0.7985, 0.8614], ["O", 0.7679, 0.5709, 0.8561], ["O", 0.8542, 0.8827, 0.0299], ["Zr", 0.6592, 0.2023, 0.7477], ["N", 0.8774, 0.3318, 0.8082], ["O", 0.3147, 0.5271, 0.9323], ["N", 0.3051, 0.1572, 0.5863], ["O", 0.6882, 0.0065, 0.7682], ["O", 0.973, 0.656, 0.9395], ["O", 0.2678, 0.1664, 0.2368], ["O", 0.8082, 0.4268, 0.092], ["O", 0.5741, 0.4951, 0.9971], ["Zr", 0.5062, 0.9264, 0.7938], ["Zr", 0.7744, 0.8098, 0.1893], ["Zr", 0.5087, 0.6681, 0.6198], ["O", 0.8343, 0.5699, 0.6244], ["O", 0.6022, 0.3647, 0.7921], ["N", 0.0113, 0.0931, 0.3951], ["O", 0.8816, 0.9844, 0.5748], ["Zr", 0.9949, 0.913, 0.429], ["N", 0.4532, 0.7832, 0.9094], ["Zr", 0.9297, 0.6421, 0.7681], ["O", 0.347, 0.9425, 0.1177], ["O", 0.7527, 0.0814, 0.1345], ["N", 0.5032, 0.8899, 0.6068], ["N", 0.1755, 0.6479, 0.4841], ["O", 0.3213, 0.3492, 0.7355], ["Zr", 0.4681, 0.0593, 0.53], ["Zr", 0.2945, 0.15, 0.7874], ["O", 0.0982, 0.896, 0.898], ["Zr", 0.8939, 0.3923, 0.6347], ["Zr", 0.7241, 0.892, 0.6292], ["Zr", 0.3019, 0.5636, 0.1032], ["O", 0.6576, 0.7212, 0.0628], ["Zr", 0.6488, 0.3648, 0.4563], ["Zr", 0.0294, 0.7888, 0.0287], ["N", 0.6535, 0.0127, 0.4622], ["Zr", 0.9289, 0.0966, 0.211], ["O", 0.4409, 0.6834, 0.1465], ["O", 0.2558, 0.3753, 0.1306], ["Zr", 0.7496, 0.3992, 0.926], ["Zr", 0.5638, 0.8347, 0.3948], ["N", 0.6035, 0.9073, 0.2293], ["N", 0.1267, 0.9317, 0.5709], ["N", 0.7409, 0.2604, 0.5921], ["N", 0.1508, 0.8468, 0.3444], ["Zr", 0.6085, 0.6581, 0.893], ["Zr", 0.8458, 0.1441, 0.4909], ["O", 0.5828, 0.9828, 0.9743], ["O", 0.9616, 0.7515, 0.1909], ["Zr", 0.2015, 0.5918, 0.649], ["O", 0.1994, 0.5904, 0.2488], ["O", 0.4139, 0.2416, 0.9291], ["Zr", 0.0008, 0.1958, 0.8561], ["Zr", 0.7874, 0.0355, 0.9551], ["Zr", 0.7883, 0.611, 0.4448], ["Zr", 0.3908, 0.3045, 0.2738], ["Zr", 0.3232, 0.5521, 0.3907], ["Zr", 0.2502, 0.9832, 0.2534], ["N", 0.1116, 0.1135, 0.7316], ["N", 0.4983, 0.2515, 0.4472], ["N", 0.3778, 0.9578, 0.3996], ["O", 0.4288, 0.7105, 0.4457], ["Zr", 0.8593, 0.3901, 0.255], ["O", 0.789, 0.2103, 0.3291], ["N", 0.2762, 0.3752, 0.4098], ["Zr", 0.4908, 0.8452, 0.0819], ["N", 0.3239, 0.9697, 0.8164], ["N", 0.4327, 0.4877, 0.2478], ["O", 0.9996, 0.2769, 0.207], ["O", 0.9259, 0.5469, 0.3058], ["Zr", 0.0303, 0.9289, 0.7332], ["O", 0.8335, 0.4218, 0.4523], ["O", 0.5004, 0.5705, 0.7709], ["O", 0.1686, 0.2186, 0.9365], ["O", 0.9403, 0.1456, 0.0185], ["Zr", 0.3667, 0.3299, 0.5547], ["O", 0.676, 0.4316, 0.2868], ["O", 0.4935, 0.1244, 0.7214], ["Zr", 0.1509, 0.2319, 0.1123], ["O", 0.6326, 0.768, 0.7516], ["O", 0.2076, 0.7252, 0.0291], ["O", 0.3279, 0.7319, 0.6798], ["O", 0.9209, 0.7393, 0.4423], ["O", 0.6751, 0.7477, 0.5247], ["N", 0.6847, 0.6863, 0.3001]]}, "run_times": ["r²SCAN and HSE06 on the channel's crystal in our DFT code (8 atoms): 8 s on 16 vCPUs (Intel Xeon).", "melt, quench and vibrations of the glass with PET-MAD, 6 runs (104 atoms): 971 to 1,063 s each on 4 vCPUs (Intel Xeon).", "r²SCAN relaxation of the glass in our DFT code, 6 runs (104 atoms): 170 to 737 s each on 16 vCPUs (AMD EPYC, Intel Xeon).", "levels of the glass in our DFT code, once with HSE06 and twice with dielectric-dependent PBE0, 6 runs (104 atoms): 196 to 288 s each on 16 vCPUs (AMD EPYC).", "melt and quench of the insulator on the channel with PET-MAD, 10 runs (277 atoms): 1,264 to 1,665 s each on 16 vCPUs (AMD EPYC).", "r²SCAN relaxation of the stack in our DFT code, 10 runs (373 atoms): 171 to 679 s each on 16 vCPUs (AMD EPYC, Intel Xeon)."]}